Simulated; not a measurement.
{"capacitor": "A film of wurtzite Al₀.₆₇Sc₀.₃₃N (0001), 8 cation planes thick, at the polar bulk's lattice, on W(110) and under Al(111)", "model": "It's a periodic stack at 0 K, which starts as one domain with abrupt, coherent interfaces, though the search may move their outermost anions. The two electrodes' slabs touch across the cell's boundary, which shorts the capacitor. The cell's area is 82.9 Å², each plane has 9 of the film's cations, and the electrodes are strained onto it. The alloy is one ordered arrangement, with the same composition in every layer, and its rarer cations in zigzag chains of neighbours across the film, so its gap can differ from a random alloy's. Unless a change is named, the film starts stoichiometric, in whole bilayers. Polarisation is counted from the flat, layered form's, so it points to the metal-polar face.", "method": "Plane-wave PAW DFT in VASP 6.6.1 at 520 eV, with 3 irreducible k-points, Gaussian smearing of 0.15 eV and no spin. For each face the learned potential PET-MAD proposed structures, from a basin-hopping search of the registry and the outermost atoms' places, at one orientation of the electrode. Where it found several low ones, they were ranked by three DFT steps each, in a film of 6 cation planes whose middle was held as in the bulk. PET-MAD alone chose the two electrodes' registry on each other. The whole stack's atoms and its third cell vector were then relaxed in r²SCAN+rVV10, with PET-MAD proposing the steps. Every other method is a single point on that structure. A barrier is the distance from the Fermi level to the film's band edge, extrapolated to its outermost cations along the straight line of the electrostatic potential at its middle's atoms, whose slope is the field. In a polar (001) fluorite that line is fitted with a tail from each face, which falls to 31% a plane, so its field is the one that the middle would have without the faces' distortions. r²SCAN+rVV10's edges are those of a crystal that repeats the film's middle, on a Γ-centred mesh and without spin–orbit coupling. Each other method's edges are those, moved by its difference from r²SCAN+rVV10 in the bulk. r²SCAN+rVV10, PBEsol, LDA and RPBE, whose gaps are too small, are each self-consistent in the whole stack, as is TASK, whose gap is wider. The values with HSE06's edges keep r²SCAN+rVV10's potential and Fermi level in the stack. The polarisation is the Berry phase of the crystal that repeats the middle, and the displacement field adds the electrons' response to the film's field, by PBEsol's optical permittivity. A layer's offset is null where it lacks a fifth or more of the bulk's anions. A contact is a pair within 1.2 times the sum of its covalent radii, and isn't a bond where anions lie between two metals.", "known_errors": "These ideal interfaces miss our marks against measured ones, which are rough, oxidised and full of defects. Our 52 barriers with HSE06's edges are a mean of 0.6 eV (28%) off, counting three that we couldn't calculate as wholly wrong, and their changes between electrodes 0.47 eV (94%), with 71% of signs right. In GaN the Fermi level always came out too near the valence band, by up to 1.2 eV. In our own tests, HSE06 in the whole stack differed from its edges alone by a mean of 0.15 eV, and by up to 0.7 (25%). An electrode twice as thick moved two stacks' barriers by up to 0.07 eV (3%), and Quantum ESPRESSO matched VASP's PBEsol barriers to a mean of 0.01 eV (under 1%). The barriers' changes on switching also miss our mark. Eight are a mean of 0.7 eV (130%) from measured ones, which is worse than guessing no change. SrRuO₃'s screening length on BaTiO₃ is 2.1 and 3.4 times two measured ones. An electrode twice as thick moved two stacks' changes by 0.05 eV (14 and 10%). The four built-in voltages that we checked against measurements were a mean of 1.3 V (about 190%) off, and two had the wrong sign. These energies have no measured values to be checked against. Faces of nearly the same energy can have very different barriers, and the search can miss a lower one. Between HfO₂, Hf₀.₅Zr₀.₅O₂ and ZrO₂ on one electrode, beyond the usual shift between those films, 30% of the barriers differed by over 0.25 eV (14% of their mean), and the worst by 2.5 eV, which can reverse the change on switching. So such a difference may come from the face that was found, and not from the film or electrode.", "numerical_checks": {"polarised_upwards": "The relaxation took 7 DFT points, and left a largest force of 0.024 eV/Å. A single point with spin ended with no moment over 0.05 µB. A finer k-mesh moves PBEsol's barriers by up to 0.001 eV (0.0% of its gap), and the voltage across the film from 0.167 to 0.168 V (by 0%).", "polarised_downwards": "The relaxation took 11 DFT points, and left a largest force of 0.028 eV/Å. A single point with spin ended with no moment over 0.05 µB. A finer k-mesh moves PBEsol's barriers by up to 0.017 eV (0.6% of its gap), and the voltage across the film from -0.458 to -0.432 V (by 6%)."}, "the_film's_bulk": {"lattice": "stress-free", "atoms_in_its_cell": 12, "that_cell's_r²SCAN+rVV10_edges_A": [5.636, 5.657, 4.96], "angles_deg": [90.0, 90.0, 119.9], "gaps_eV": {"r²SCAN+rVV10": 3.28, "PBEsol": 2.8, "LDA": 2.75, "RPBE": 2.94, "TASK": 3.93, "HSE06": 4.2}, "the_polar_phase's_r²SCAN+rVV10_polarisation_across_the_film_uC_per_cm2": 106.3, "its_PBEsol_optical_permittivity": 5.7}, "the_bottom_electrode": {"crystal": "bcc W", "face": "W(110)", "r²SCAN+rVV10_bulk_a_b_c_A": [3.153, 3.153, 3.153], "principal_strains_to_fit_the_film_percent": [3.2, -4.7], "atomic_planes": 5, "atoms_in_its_first_plane": {"W": 12}}, "the_top_electrode": {"crystal": "fcc Al", "face": "Al(111)", "r²SCAN+rVV10_bulk_a_b_c_A": [3.984, 3.984, 3.984], "principal_strains_to_fit_the_film_percent": [0.5, 0.0], "atomic_planes": 5, "atoms_in_its_first_plane": {"Al": 12}}, "on_switching": {"about": "Each polarity has its own lowest interfaces, so these include any change in their bonding or registry, which a real electrode may not follow. The effective screening length is ε₀ times the barrier's change over the displacement field's, and is negative where that bonding outweighs the imperfect screening.", "the_bottom_electrode": {"electron_barrier_with_the_polarisation_pointing_away_less_towards_it_eV": {"r²SCAN+rVV10": -0.58, "PBEsol": -0.54, "LDA": -0.52, "RPBE": -0.56, "TASK": -0.61, "the_methods_agree_in_sign": "yes", "PBEsol_on_a_finer_k-mesh": -0.54}, "r²SCAN+rVV10_effective_screening_length_A": -0.024}, "the_top_electrode": {"electron_barrier_with_the_polarisation_pointing_away_less_towards_it_eV": {"r²SCAN+rVV10": -0.13, "PBEsol": -0.08, "LDA": -0.07, "RPBE": -0.09, "TASK": -0.2, "the_methods_agree_in_sign": "yes", "PBEsol_on_a_finer_k-mesh": -0.06}, "r²SCAN+rVV10_effective_screening_length_A": -0.005}, "built-in_voltage_as_the_top's_electron_barrier_less_the_bottom's_interpolated_to_no_displacement_field_V": {"r²SCAN+rVV10": -0.13, "PBEsol": -0.14, "LDA": -0.15, "RPBE": -0.12, "TASK": -0.12, "the_methods_agree_in_sign": "yes"}, "mean_of_the_two_electron_barriers_upwards_less_downwards_eV": {"r²SCAN+rVV10": -0.23, "PBEsol": -0.23, "LDA": -0.23, "RPBE": -0.23, "TASK": -0.21, "the_methods_agree_in_sign": "yes"}, "energy_polarised_upwards_less_downwards_J_per_m2": {"r²SCAN+rVV10": 0.38, "PBEsol": 0.25, "LDA": 0.22, "RPBE": 0.48, "the_methods_agree_in_sign": "yes", "PBEsol_on_a_finer_k-mesh": 0.23}, "r²SCAN+rVV10_voltage_on_the_top_electrode_that_would_make_both_equally_stable_to_first_order_V": -0.17}, "polarised_upwards": {"outcome": "It stays polar, with 101% of the bulk's polarisation across its middle.", "between_the_outermost_cation_planes_A": 17.4, "barriers_at_the_bottom_and_top_eV": {"HSE06's edges on r²SCAN+rVV10's line-up": {"for_electrons": [1.25, 1.47], "for_holes": [2.96, 2.74]}, "r²SCAN+rVV10": {"for_electrons": [0.91, 1.13], "for_holes": [2.38, 2.17]}, "PBEsol": {"for_electrons": [0.68, 0.85], "for_holes": [2.12, 1.96]}, "LDA": {"for_electrons": [0.65, 0.78], "for_holes": [2.11, 1.97]}, "RPBE": {"for_electrons": [0.77, 0.98], "for_holes": [2.18, 1.98]}, "TASK": {"for_electrons": [1.24, 1.52], "for_holes": [2.69, 2.41]}, "PBEsol_on_a_finer_k-mesh": {"for_electrons": [0.68, 0.85], "for_holes": [2.12, 1.96]}}, "upward_field_in_the_film_MV_per_cm": {"r²SCAN+rVV10": 1.2, "PBEsol": 1.0, "LDA": 0.8, "RPBE": 1.2, "TASK": 1.6}, "r²SCAN+rVV10_in_the_middle": {"upward_polarisation_of_its_structure_at_no_field_uC_per_cm2": 107.0, "upward_displacement_field_uC_per_cm2": 107.6, "strain_across_the_film_percent": 0.1}, "r²SCAN+rVV10_cation_planes_from_the_bottom": {"height_A": [0.0, 2.49, 4.97, 7.45, 9.93, 12.41, 14.88, 17.4], "cations'_offset_above_their_layer's_anions_A": [0.53, 0.51, 0.51, 0.51, 0.51, 0.5, 0.5, 0.55], "that_offset_in_the_bulk_A": [0.5, 0.5, 0.5, 0.5, 0.5, 0.5, 0.5, 0.5], "states_at_the_Fermi_level_per_eV_and_cation": [0.05, 0.0052, 0.00071, 0.0001, 0.00016, 0.00069, 0.0079, 0.062], "cations'_mean_Bader_charge_e": [2.18, 2.22, 2.23, 2.23, 2.23, 2.22, 2.22, 2.05]}, "r²SCAN+rVV10_interfaces": {"bottom": {"outermost_cations_to_the_electrode's_first_plane_A": 2.57, "that_plane's_buckling_A": 0.27, "outermost_non-metals'_heights_beyond_those_cations_A": {"N": [0.11, 0.24, 0.41, 0.45, 0.6, 0.66, 0.7, 0.73, 0.9]}, "contacts_from_the_film_to_the_electrode": [{"pair": "N–W", "per_nm2": 18.1, "shortest_and_mean_A": [2.05, 2.32]}, {"pair": "Al–W", "per_nm2": 18.1, "shortest_and_mean_A": [2.68, 3.05]}, {"pair": "Sc–W", "per_nm2": 15.7, "shortest_and_mean_A": [2.7, 3.3]}], "Bader_charge_of_the_electrode's_nearer_half_e_per_nm2": 3.2, "outermost_non-metals'_mean_Bader_charges_e": {"N": -2.01}, "search": "PET-MAD relaxed 192 structures, and DFT tried 4. In J/m² over the chosen one they had 0.00, 0.02, 0.15, 0.16 in r²SCAN+rVV10, roughly, and 0.00, 0.16, 0.21, 0.25 on PET-MAD."}, "top": {"outermost_cations_to_the_electrode's_first_plane_A": 2.69, "that_plane's_buckling_A": 0.06, "outermost_non-metals'_heights_beyond_those_cations_A": {"N": [-0.56, -0.56, -0.56, -0.56, -0.55, -0.55, -0.53, -0.53, -0.51]}, "contacts_from_the_film_to_the_electrode": [{"pair": "Al–Al", "per_nm2": 3.6, "shortest_and_mean_A": [2.73, 2.74]}, {"pair": "Sc–Al", "per_nm2": 10.9, "shortest_and_mean_A": [3.09, 3.12]}], "Bader_charge_of_the_electrode's_nearer_half_e_per_nm2": -2.97, "outermost_non-metals'_mean_Bader_charges_e": {"N": -2.24}, "search": "PET-MAD relaxed 192 structures, and DFT tried 3. In J/m² over the chosen one they had 0.00, 0.29, 0.34 in r²SCAN+rVV10, roughly, and 0.00, 0.22, 0.31 on PET-MAD."}}, "r²SCAN+rVV10_structure": {"formula": "Sc24N72Al108W60", "cell_A": [[5.636, 0.0, 0.0], [-2.818, 14.715, 0.0], [0.535, -4.07, 43.058]], "only_these_atoms_are_printed": "those from 0.7 Å inside the outermost cations' planes to 3.7 Å outside", "atoms_x_y_z_A": "W 5.03 0.52 -2.72; W 2.37 7.72 -2.68; W 0.70 10.17 -2.68; W -1.31 12.58 -2.63; W 1.42 5.37 -2.60; W 0.52 2.82 -2.57; W 4.35 5.23 -2.54; W 3.35 10.22 -2.51; W 1.48 12.76 -2.49; W 2.23 0.25 -2.48; W 3.21 2.82 -2.48; W -0.56 7.81 -2.45; N 4.68 1.89 -0.90; N 1.81 3.13 -0.73; N 1.81 6.68 -0.70; N -1.24 11.64 -0.66; N 2.00 9.77 -0.60; N 1.65 12.83 -0.45; N -0.95 8.01 -0.41; N 2.07 0.07 -0.24; Sc 2.77 14.62 -0.15; N -0.80 4.93 -0.11; Sc -0.11 9.87 -0.05; Sc 2.79 4.92 -0.02; Al 2.88 1.71 -0.01; Al 2.86 8.12 0.02; Al -0.11 13.04 0.02; Al 0.05 3.27 0.03; Al 2.70 11.42 0.06; Al 0.07 6.56 0.09; N 2.88 8.03 16.83; N 0.07 12.93 16.83; N 0.07 3.13 16.84; N 2.89 1.77 16.84; N 0.07 6.67 16.84; N 2.89 11.57 16.84; N 5.48 0.00 16.87; N -0.16 9.81 16.87; N 2.66 4.91 16.88; Al 1.87 13.07 17.35; Al -0.95 8.17 17.36; Al 1.88 3.26 17.37; Al 1.87 6.55 17.39; Al -0.95 11.44 17.39; Al 4.69 1.63 17.40; Sc -0.93 14.71 17.42; Sc 1.88 9.80 17.43; Sc -0.93 4.90 17.45; Al -0.98 13.01 20.06; Al 0.48 0.79 20.08; Al 3.30 0.74 20.08; Al 1.83 8.09 20.08; Al 0.47 10.59 20.08; Al 1.87 13.03 20.08; Al 3.30 10.53 20.08; Al 4.67 3.19 20.10; Al -0.95 8.10 20.10; Al 1.88 3.21 20.11; Al 3.30 5.67 20.12; Al 0.49 5.62 20.12"}}, "polarised_downwards": {"outcome": "It stays polar, with 104% of the bulk's polarisation across its middle.", "between_the_outermost_cation_planes_A": 17.47, "barriers_at_the_bottom_and_top_eV": {"HSE06's edges on r²SCAN+rVV10's line-up": {"for_electrons": [1.83, 1.34], "for_holes": [2.49, 2.98]}, "r²SCAN+rVV10": {"for_electrons": [1.49, 1.0], "for_holes": [1.92, 2.41]}, "PBEsol": {"for_electrons": [1.23, 0.77], "for_holes": [1.7, 2.16]}, "LDA": {"for_electrons": [1.17, 0.72], "for_holes": [1.71, 2.16]}, "RPBE": {"for_electrons": [1.33, 0.88], "for_holes": [1.74, 2.19]}, "TASK": {"for_electrons": [1.86, 1.32], "for_holes": [2.2, 2.73]}, "PBEsol_on_a_finer_k-mesh": {"for_electrons": [1.22, 0.79], "for_holes": [1.71, 2.14]}}, "upward_field_in_the_film_MV_per_cm": {"r²SCAN+rVV10": -2.8, "PBEsol": -2.6, "LDA": -2.6, "RPBE": -2.6, "TASK": -3.1}, "r²SCAN+rVV10_in_the_middle": {"upward_polarisation_of_its_structure_at_no_field_uC_per_cm2": -110.0, "upward_displacement_field_uC_per_cm2": -111.4, "strain_across_the_film_percent": 0.4}, "r²SCAN+rVV10_cation_planes_from_the_bottom": {"height_A": [0.0, 2.51, 5.0, 7.49, 9.98, 12.47, 14.97, 17.47], "cations'_offset_above_their_layer's_anions_A": [-0.55, -0.52, -0.52, -0.52, -0.52, -0.53, -0.53, -0.5], "that_offset_in_the_bulk_A": [-0.5, -0.5, -0.5, -0.5, -0.5, -0.5, -0.5, -0.5], "states_at_the_Fermi_level_per_eV_and_cation": [0.046, 0.01, 0.0013, 0.00024, 9.5e-05, 0.00042, 0.003, 0.027], "cations'_mean_Bader_charge_e": [2.08, 2.22, 2.22, 2.23, 2.22, 2.22, 2.23, 2.22]}, "r²SCAN+rVV10_interfaces": {"bottom": {"outermost_cations_to_the_electrode's_first_plane_A": 2.6, "that_plane's_buckling_A": 0.35, "outermost_non-metals'_heights_beyond_those_cations_A": {"N": [-0.63, -0.62, -0.61, -0.59, -0.58, -0.57, -0.54, -0.47, -0.35]}, "contacts_from_the_film_to_the_electrode": [{"pair": "N–W", "per_nm2": 1.2, "shortest_and_mean_A": [2.75, 2.75]}, {"pair": "Al–W", "per_nm2": 16.9, "shortest_and_mean_A": [2.76, 2.98]}, {"pair": "Sc–W", "per_nm2": 16.9, "shortest_and_mean_A": [2.78, 3.48]}], "Bader_charge_of_the_electrode's_nearer_half_e_per_nm2": -3.85, "outermost_non-metals'_mean_Bader_charges_e": {"N": -2.21}, "search": "PET-MAD relaxed 192 structures, and DFT tried 4. In J/m² over the chosen one they had 0.01, 0.00, 0.28, 0.30 in r²SCAN+rVV10, roughly, and -0.11, 0.00, 0.14, 0.14 on PET-MAD."}, "top": {"outermost_cations_to_the_electrode's_first_plane_A": 2.59, "that_plane's_buckling_A": 0.86, "outermost_non-metals'_heights_beyond_those_cations_A": {"N": [0.36, 0.37, 0.37, 0.57, 0.57, 0.57, 0.57, 0.58, 0.59]}, "contacts_from_the_film_to_the_electrode": [{"pair": "N–Al", "per_nm2": 10.9, "shortest_and_mean_A": [1.92, 1.94]}, {"pair": "Sc–Al", "per_nm2": 14.5, "shortest_and_mean_A": [2.94, 3.25]}], "Bader_charge_of_the_electrode's_nearer_half_e_per_nm2": 5.8, "outermost_non-metals'_mean_Bader_charges_e": {"N": -2.28}, "search": "PET-MAD relaxed 192 structures, and DFT tried 4. In J/m² over the chosen one they had 0.00, 0.17, 0.17, 0.17 in r²SCAN+rVV10, roughly, and 0.00, 0.07, 0.11, 0.11 on PET-MAD."}}, "r²SCAN+rVV10_structure": {"formula": "Sc24N72Al108W60", "cell_A": [[5.636, 0.0, 0.0], [-2.818, 14.715, 0.0], [0.559, -4.477, 43.227]], "only_these_atoms_are_printed": "those from 0.7 Å inside the outermost cations' planes to 3.7 Å outside", "atoms_x_y_z_A": "W 0.44 4.98 -2.74; W 4.16 0.09 -2.73; W 2.32 9.83 -2.69; W 1.46 7.36 -2.63; W -1.37 7.39 -2.62; W 3.19 12.30 -2.61; W 0.35 12.41 -2.61; W 2.32 2.45 -2.58; W -0.43 9.84 -2.56; W 5.14 2.53 -2.56; W 1.31 0.03 -2.55; W 3.25 4.98 -2.38; Al 3.73 3.24 -0.06; Al 0.97 11.48 -0.04; Al 0.83 8.20 -0.03; Al 3.69 6.63 -0.02; Al 0.94 1.65 -0.02; Al -1.82 13.12 0.02; Sc 0.81 4.96 0.02; Sc 3.76 0.06 0.05; Sc 3.66 9.79 0.09; N 2.95 4.92 0.35; N 0.10 9.87 0.47; N -0.12 3.11 0.54; N 2.75 11.62 0.57; N 0.20 0.02 0.58; N -0.03 12.96 0.59; N 2.71 1.82 0.61; N -0.17 6.75 0.62; N 2.62 8.03 0.63; Al 2.78 11.52 17.36; Al -0.03 13.06 17.37; Al -0.05 6.61 17.37; Al 2.78 1.71 17.37; Al 2.77 8.15 17.38; Al -0.04 3.25 17.38; Sc 0.03 9.84 17.67; Sc 2.84 4.93 17.67; Sc 0.03 0.02 17.68; N 3.49 9.84 17.83; N 3.50 0.03 17.84; N 0.67 4.93 17.85; N 1.06 11.70 18.04; N -1.77 12.88 18.04; N 1.03 7.98 18.04; N 3.86 3.07 18.05; N 1.05 1.88 18.05; N 3.86 6.78 18.06; Al 3.13 9.82 19.78; Al 3.14 0.00 19.79; Al 0.32 4.90 19.79; Al 1.24 12.10 19.92; Al -1.50 12.58 19.92; Al 1.22 2.26 19.93; Al 4.13 2.75 19.93; Al 1.28 7.69 19.93; Al 4.02 7.16 19.94; Al -0.04 9.88 20.60; Al 2.78 4.91 20.63; Al 5.61 0.02 20.64"}}, "notes_on_the_results": {"doubts": ["With the film polarised downwards, the top electrode's plane 1, counted from the film, rearranged, with atoms 0.4 Å (rms) from its crystal's sites."]}, "run_times": ["r²SCAN+rVV10 relaxation of the film's bulk crystal in VASP (12 atoms): 1,844 s on 32 vCPUs (AMD EPYC).", "r²SCAN+rVV10, PBEsol, LDA, RPBE, TASK band edges of the film's bulk crystal in VASP (12 atoms): 82 s on 32 vCPUs (Intel Xeon).", "HSE06 band edges of the film's bulk crystal in VASP (12 atoms): 927 s on 32 vCPUs (AMD EPYC).", "r²SCAN+rVV10 Berry phases and PBEsol optical permittivity of the film's bulk crystal in VASP (12 atoms): 672 s on 32 vCPUs (AMD EPYC).", "r²SCAN+rVV10 relaxation of an electrode's bulk crystal in VASP, 2 runs (2 to 4 atoms): 181 to 194 s each on 16 vCPUs (AMD EPYC).", "search for an interface's structure with the learned potential PET-MAD, 4 runs (132 atoms): 449 to 847 s each on 32 vCPUs (AMD EPYC, Intel Xeon).", "first relaxation of a capacitor with the learned potential PET-MAD, 15 runs (168 to 264 atoms): 17 to 51 s each on 8 vCPUs (AMD EPYC, Intel Xeon).", "r²SCAN+rVV10 relaxation of a capacitor in VASP, with steps from PET-MAD, 16 runs (168 to 264 atoms): 1,488 to 13,746 s each on 32 vCPUs (AMD EPYC, Intel Xeon).", "search for the contact between two electrodes with the learned potential PET-MAD (120 atoms): 180 s on 32 vCPUs (AMD EPYC).", "r²SCAN+rVV10 single point of a capacitor in VASP, with Bader charges by critic2, 2 runs (264 atoms): 3,599 to 4,365 s each on 32 vCPUs (AMD EPYC).", "PBEsol, LDA, RPBE single points of a capacitor in VASP, 2 runs (264 atoms): 3,251 to 5,058 s each on 32 vCPUs (AMD EPYC).", "PBEsol single point of a capacitor in VASP, 2 runs (264 atoms): 3,248 to 3,380 s each on 32 vCPUs (AMD EPYC).", "r²SCAN+rVV10 single point of a capacitor with spin in VASP, 2 runs (264 atoms): 6,644 to 21,666 s each on 32 vCPUs (AMD EPYC).", "TASK single point of a capacitor in VASP, 2 runs (264 atoms): 3,562 to 4,124 s each on 32 vCPUs (AMD EPYC).", "r²SCAN+rVV10 band edges and Berry phase of a crystal that repeats the film's middle in VASP, 2 runs (12 atoms): 98 to 123 s each on 32 vCPUs (AMD EPYC, Intel Xeon)."]}